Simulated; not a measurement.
{"reaction": "IrCp(CO)(PMe3) → IrCp(PMe3) + CO", "what": "Loss of CO from carbonyl(cyclopentadienyl)(trimethylphosphine)iridium as a neutral molecule, in the gas", "ligands": {"Cp": "cyclopentadienyl", "CO": "carbonyl", "PMe3": "trimethylphosphine"}, "about": "Each species is calculated as one uncharged molecule in vacuum, in its lowest form found, whatever its form in a real solid, liquid or vapour. Molecules are chosen to fill series, and some have never been made.", "series": ["Loss of CO from MCp(CO)(PMe3) as a neutral molecule, in the gas", "Loss of CO from IrCp(CO)Z (Z neutral) as a neutral molecule, in the gas"], "method": {"program": "The DFT code, in Gaussian basis sets, with all electrons and scalar relativity (X2C).", "structures": "Shapes, conformers and spins were searched with the learned potential OrbMol-v2. The lowest few of each spin were then relaxed in PBE0-D3(BJ), which also gave the harmonic vibrations. That used x2c-TZVPPall on C and H, and the energies' basis on other atoms.", "energies": "Single points on those structures, each with a search for lower electronic states, in x2c-TZVPPall (quadruple zeta from K on) with added diffuse functions, and with no counterpoise correction. Open shells are unrestricted, and so is a singlet where that lowers it. Each species has the spin that is lowest in ωB97M-V, which is the main method. ωB97M(2) is a double hybrid. Its second-order term can fail badly for a partly filled d shell, above all in the first row.", "CCSD(T)": "On restricted Hartree–Fock orbitals, in x2c-TZVPPall, plus MP2's change on going to x2c-QZVPPall with added diffuse functions. Hf to Hg instead have cc-pwCVTZ-PP and cc-pwCVQZ-PP, with core potentials. The valence is correlated, with any shells just under it, and the rest is frozen. It isn't extrapolated to a complete basis.", "thermal_terms": "An ideal gas at 1 bar, of rigid rotors with PBE0-D3(BJ)'s unscaled harmonic vibrations. The entropy of modes under about 100 cm⁻¹ is damped by Grimme's formula. Only one conformer counts, so entropies and free energies of floppy molecules are rough. All the methods share these terms, and the spin–orbit shift.", "charges_and_bond_orders": "Intrinsic charges and spin populations come from the DFT code's own form of intrinsic atomic orbitals, and bond orders are Wiberg–Mayer indices in similar orbitals.", "spin_orbit_coupling": "Its shift is that of self-consistent two-component PBE0, in a triple-zeta basis with spin–orbit core potentials on heavy atoms. A light degenerate radical has its first-order lowering instead, and a free F, Cl or Br atom has its hydride's shift plus that lowering (an atom's from the DFT code's built-in PBE atom)."}, "check_against_measurements": "This reaction counts as unchecked, as the check had too few cases like it. On 25 measured binding enthalpies of neutral ligands (mostly CO on transition metals, and amines and ethers on group 13), ωB97M-V is off by a mean of 13 kJ/mol (12%), and misses the marks that were set beforehand.", "check_of_the_search": "Of 139 random reactions that were searched again, with 2.5 times the effort and other random starts, 0 of 263 species and 2 of 32 saddles came out over 4 kJ/mol lower. The largest fall in a barrier was 41 kJ/mol (13%). The reaction enthalpies moved by a mean of 0.1 kJ/mol (0.04%). That leaves out 1 whose repeat hadn't ended.", "products_less_reactants": {"enthalpy_at_298_K_kJ_per_mol": {"ωB97M-V": 287.5, "PBE0-D3(BJ)": 318.3, "r²SCAN-D4": 322.7, "ωB97M(2)": 315.4, "CCSD(T)": 301.7}, "agreement": "The 5 values agree on its sign. They span 35 kJ/mol, or 12% of ωB97M-V's.", "its_parts_kJ_per_mol": {"ωB97M-V electronic energy": 304.5, "spin–orbit shift": -8.2, "PBE0-D3(BJ) zero-point energy": -12.9, "heating to 298 K": 4.1}, "PBE0-D3(BJ)_entropy_at_298_K_J_per_mol_K": 166, "ωB97M-V_Gibbs_energy_at_1_bar_kJ_per_mol": {"298 K": 238, "500 K": 204, "700 K": 170}, "D3(BJ)_dispersion's_part_of_PBE0's_value_kJ_per_mol": 14.0}, "the_broken_bond_in_PBE0-D3(BJ)": {"ligand": "CO", "distances_Å": {"Ir–C": 1.814}, "bond_order": 1.29, "relaxed_force_constant_N_per_m": 491, "ligand's_intrinsic_charge_e": -0.26, "ligand's_Bader_charge_e": -0.3, "electronic_energy_to_part_the_unrelaxed_fragments_kJ_per_mol": 352, "their_relaxation_afterwards_kJ_per_mol": {"the rest": -10, "the ligand": -7}}, "ceilings_on_the_rate": {"method": "A rough ceiling, as no path was searched: the equilibrium constant, times the rate at which the two products would rejoin if every collision of hard spheres 5 Å across did so, and at most kT/h. A barrier to rejoining, a change of spin or the need to line up makes the real rate lower, perhaps by powers of ten. It's the forward rate alone, in the high-pressure limit, so a small molecule at a reactor's pressure can be far slower, and a surface far faster. The rates aren't checked against measurements, and an error of 10 kJ/mol changes one 8-fold at 300 °C. The methods share their entropies, whose error can be tenfold too, and isn't in the spread.", "200 °C": {"log10_of_the_rate_per_s": {"ωB97M-V": -13.1, "PBE0-D3(BJ)": -16.5, "r²SCAN-D4": -17.0, "ωB97M(2)": -16.2, "CCSD(T)": -14.7}, "spread_across_methods_in_powers_of_ten": 3.9, "in_ωB97M-V": {"set_by": "the products' parting", "ΔH_kJ_per_mol": 287, "log10_of_the_prefactor_of_exp(−ΔH/RT)_per_s": 18.6}}, "300 °C": {"log10_of_the_rate_per_s": {"ωB97M-V": -7.6, "PBE0-D3(BJ)": -10.4, "r²SCAN-D4": -10.8, "ωB97M(2)": -10.1, "CCSD(T)": -8.9}, "spread_across_methods_in_powers_of_ten": 3.2, "in_ωB97M-V": {"set_by": "the products' parting", "ΔH_kJ_per_mol": 286, "log10_of_the_prefactor_of_exp(−ΔH/RT)_per_s": 18.5}}, "400 °C": {"log10_of_the_rate_per_s": {"ωB97M-V": -3.7, "PBE0-D3(BJ)": -6.1, "r²SCAN-D4": -6.5, "ωB97M(2)": -5.9, "CCSD(T)": -4.8}, "spread_across_methods_in_powers_of_ten": 2.7, "in_ωB97M-V": {"set_by": "the products' parting", "ΔH_kJ_per_mol": 286, "log10_of_the_prefactor_of_exp(−ΔH/RT)_per_s": 18.4}}}, "species": [{"species": "IrCp(CO)(PMe3)", "name": "carbonyl(cyclopentadienyl)(trimethylphosphine)iridium", "formula": "C9H14IrOP", "spin": "singlet", "spins_tried": ["singlet", "triplet"], "starts_relaxed": {"by the learned potential": 38, "by DFT, until clearly higher": 5}, "in_PBE0-D3(BJ)": {"bonds_to_the_centre": [{"ligand": "Cp", "count": 1, "binds": "by 5 of its 5 possible donor atoms", "distances_Å": {"Ir–C": [2.244, 2.259, 2.277, 2.29, 2.291]}, "sum_of_those_bonds'_orders": 1.06, "ligand's_intrinsic_charge_e": -0.48}, {"ligand": "CO", "count": 1, "distances_Å": {"Ir–C": 1.814}, "bond_order": 1.29, "relaxed_force_constant_N_per_m": 491, "ligand's_intrinsic_charge_e": -0.26}, {"ligand": "PMe3", "count": 1, "distances_Å": {"Ir–P": 2.219}, "bond_order": 0.76, "relaxed_force_constant_N_per_m": 272, "ligand's_intrinsic_charge_e": 0.35}], "angles_degrees": {"C–Ir–Cp": [141], "C–Ir–P": [88], "Cp–Ir–P": [132]}, "centre's_charge_e": {"intrinsic": 0.39, "Bader": 0.22}, "dipole_moment_D": 3.95, "highest_filled_level_eV": -5.08, "orbital_gap_eV": 4.71, "zero_point_energy_kJ_per_mol": 546.2, "entropy_at_298_K_J_per_mol_K": 509, "strongest_harmonic_infrared_bands_[cm⁻¹,km/mol]": [[808, 75], [953, 43], [970, 185], [1306, 46], [2035, 951]], "atoms_Å": "Ir 0.000 0.000 0.000; C 0.224 0.594 2.201; C -0.821 1.346 1.597; C -1.871 0.448 1.219; C -1.458 -0.861 1.542; C -0.148 -0.772 2.118; H 1.135 0.986 2.623; H -0.844 2.419 1.488; H -2.807 0.725 0.762; H -2.023 -1.765 1.386; H 0.431 -1.603 2.489; C 0.269 0.969 -1.510; O 0.451 1.575 -2.480; C 0.395 -3.318 -0.635; P 1.095 -1.667 -0.970; C 1.244 -1.678 -2.781; C 2.830 -1.894 -0.451; H 0.350 -3.480 0.442; H 0.999 -4.105 -1.091; H -0.619 -3.360 -1.031; H 0.249 -1.673 -3.225; H 1.791 -2.562 -3.115; H 1.769 -0.783 -3.113; H 3.285 -2.765 -0.928; H 3.393 -0.997 -0.708; H 2.864 -2.013 0.633"}}, {"species": "IrCp(PMe3)", "name": "(cyclopentadienyl)(trimethylphosphine)iridium", "formula": "C8H14IrP", "spin": "triplet", "⟨S²⟩_in_ωB97M-V": 2.006, "spins_tried": ["singlet", "triplet"], "electronic_energies_of_other_low_spins_over_this_one_kJ_per_mol": {"broken-symmetry singlet (a mixture of spins, with ⟨S²⟩ = 0.83 in ωB97M-V)": {"ωB97M-V": 19.8, "PBE0-D3(BJ)": 19.1, "r²SCAN-D4": 19.0, "ωB97M(2)": 17.7}}, "starts_relaxed": {"by the learned potential": 98, "by DFT, until clearly higher": 3}, "in_PBE0-D3(BJ)": {"bonds_to_the_centre": [{"ligand": "Cp", "count": 1, "binds": "by 5 of its 5 possible donor atoms", "distances_Å": {"Ir–C": [2.222, 2.233, 2.234, 2.258, 2.258]}, "sum_of_those_bonds'_orders": 1.6, "ligand's_intrinsic_charge_e": -0.46}, {"ligand": "PMe3", "count": 1, "distances_Å": {"Ir–P": 2.218}, "bond_order": 0.83, "relaxed_force_constant_N_per_m": 252, "ligand's_intrinsic_charge_e": 0.25}], "angles_degrees": {"Cp–Ir–P": [141]}, "centre's_charge_e": {"intrinsic": 0.2, "Bader": 0.0}, "centre's_intrinsic_spin_population": 1.42, "dipole_moment_D": 2.58, "highest_filled_level_eV": -4.61, "orbital_gap_eV": 3.09, "zero_point_energy_kJ_per_mol": 519.9, "entropy_at_298_K_J_per_mol_K": 478, "strongest_harmonic_infrared_bands_[cm⁻¹,km/mol]": [[807, 72], [966, 231], [1301, 43], [3048, 50], [3141, 43]], "atoms_Å": "Ir 0.000 0.000 0.000; C 1.153 -0.472 1.853; C 0.399 0.707 2.107; C 0.842 1.716 1.203; C 1.869 1.159 0.391; C 2.067 -0.195 0.793; H 1.059 -1.407 2.381; H -0.366 0.818 2.858; H 0.471 2.727 1.147; H 2.411 1.677 -0.384; H 2.798 -0.877 0.389; C -2.379 0.970 -2.322; P -2.099 0.360 -0.622; C -2.997 1.605 0.365; C -3.251 -1.057 -0.560; H -3.442 1.129 -2.519; H -1.838 1.906 -2.459; H -1.983 0.243 -3.031; H -4.020 1.736 0.008; H -3.014 1.287 1.408; H -2.467 2.556 0.306; H -3.282 -1.448 0.457; H -4.258 -0.766 -0.870; H -2.883 -1.845 -1.216"}}, {"species": "CO", "name": "carbon monoxide", "formula": "CO", "smiles": "[C-]#[O+]", "spin": "singlet"}], "run_times": ["search over shapes, conformers and spins, with the learned potential OrbMol-v2, 3 runs (2 to 26 atoms): 11 to 337 s each on 4 vCPUs (AMD EPYC, Intel Xeon).", "PBE0-D3(BJ) relaxations and vibrations, in the DFT code, 2 runs (24 to 26 atoms): 683 to 1,131 s each on 16 vCPUs (AMD EPYC).", "single points in four functionals, with PBE0's charges and bond orders, in the DFT code, 3 runs (24 to 26 atoms): 144 to 476 s each on 16 vCPUs (AMD EPYC).", "PBE0-D3(BJ) relaxations and vibrations, in the DFT code (2 atoms): 6 s on 4 vCPUs (AMD EPYC).", "single points in four functionals, with PBE0's charges and bond orders, in the DFT code (2 atoms): 9 s on 4 vCPUs (AMD EPYC).", "PBE0 single points without and with spin–orbit coupling, in the DFT code, 2 runs (24 to 26 atoms): 18 to 227 s each on 8 vCPUs (AMD EPYC).", "CCSD(T) in a triple-zeta basis, and MP2 in a quadruple-zeta one, in the DFT code, 2 runs (24 to 26 atoms): 56 to 172 s each on one H200.", "PBE0 single points without and with spin–orbit coupling, in the DFT code (2 atoms): 3 s on 4 vCPUs (AMD EPYC).", "CCSD(T) in a triple-zeta basis, and MP2 in a quadruple-zeta one, in the DFT code (2 atoms): 3 s on 4 vCPUs (AMD EPYC).", "PBE0-D3(BJ) single points of the two unrelaxed fragments, in the DFT code (24 atoms): 33 s on 8 vCPUs (AMD EPYC)."]}